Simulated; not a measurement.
{"formula": "Ca8CuN2", "space_group": "C2/m", "property": "relaxed structure and formation energy", "method": {"name": "r²SCAN", "program": "dft", "known_error": "On alloys and other crystals with few anions or none in our tests, it missed measured formation enthalpies by 0.05 eV per atom and volumes by 1.5% on average. Its competing phases and elements may have used any of our builds. Put on one zero, their energies agreed within 0.13 meV per atom in nine of ten, but about one magnetic run in fifty ended in another state."}, "notes": ["A learned potential took the relaxation's first steps, and DFT finished it. No distortion of lower symmetry was looked for, except any that an order of spins or orbitals brings, so the crystal may be unstable against one.", "The hull is built from a list of measured and predicted phases of these elements, in the same method. Most of those were relaxed by a learned potential and then loosely by DFT, which in a few left the potential's cell as it was.", "In our tests the cohesive energies of 22 transition metals missed by 0.4 eV per atom on average, and a compound carries its elements' errors in proportion.", "The states at the Fermi level are averaged over about 0.1 eV.", "A label such as Ca1 counts that element's sites, in the structure's order.", "The formation energy is relative to fcc Ca, fcc Cu and N₂ molecules.", "Our list of phases has no other structure of this formula, so none was compared."], "structure": {"cell": {"a": 13.178, "b": 7.426, "c": 6.564, "beta": 106.1}, "sites": [["Ca", "4i", 0.1362, 0, 0.7264], ["Ca", "4i", 0.3646, 0, 0.2695], ["Ca", "8j", 0.1436, 0.2485, 0.2856], ["Cu", "2a", 0, 0, 0], ["N", "4i", 0.253, 0, 0.5003]], "relaxed_in": "r²SCAN", "before_relaxation": {"source": "a calculated one from the Alexandria database", "space_group": "C2/m", "cell": {"a": 13.179, "b": 7.444, "c": 6.591, "beta": 105.98}, "sites": [["Ca", "4i", 0.1359, 0, 0.7251], ["Ca", "4i", 0.3653, 0, 0.2676], ["Ca", "8j", 0.1432, 0.2492, 0.286], ["Cu", "2a", 0, 0, 0], ["N", "4i", 0.2533, 0, 0.499]]}}, "values": {"formation_energy_eV_per_atom": -0.412, "energy_above_hull_meV_per_atom": 100, "cohesive_energy_eV_per_atom": 3.15, "band_gap_eV": 0.0, "states_at_fermi_level_per_eV_per_atom": 0.49, "unenhanced_sommerfeld_coefficient_mJ_per_K2_per_mol_of_atoms": 1.16, "density_g_per_cm3": 2.22, "volume_Å3_per_atom": 28.05, "magnetic_order": "none", "dimensions_of_bonding": 3, "is_polar": false, "nearest_neighbours_Å": {"Ca–N": 2.39, "Ca–Cu": 2.87}, "neighbours": {"Ca1": "1 N at 2.42 Å and 1 Cu at 2.87 Å (N–Ca–Cu 179°)", "Ca2": "1 N at 2.39 Å", "Ca3": "2 N at 2.50 and 2.52 Å (95° apart) and 1 Cu at 2.92 Å", "Cu": "6 Ca (2 at 2.87 and 4 at 2.92 Å) [octahedron, angles 78 to 102°]", "N": "6 Ca at 2.39 to 2.52 Å [NCa₆ octahedron, angles 85 to 97°]"}, "shortest_distances_of_other_pairs_Å": {"Ca–Ca": 3.38}, "lowest_mixture_of_other_formulas": [{"formula": "Ca2N", "space_group": "R-3m", "share_of_atoms": 0.545, "formation_energy_eV_per_atom": -0.897, "structure_is_from": "the Materials Project"}, {"formula": "Ca2Cu", "space_group": "Pnma", "share_of_atoms": 0.273, "formation_energy_eV_per_atom": -0.084, "structure_is_from": "the Materials Project"}, {"formula": "Ca", "share_of_atoms": 0.182}], "energy_above_that_mixture_meV_per_atom": 100}, "notes_on_the_results": {"notes": ["No moments survive from a start with parallel spins."]}, "run_times": {"relaxation_and_ground_state": ["The learned potential PET-MAD, first guess at the structure, which DFT may not use (11 atoms): 15 s on 4 vCPUs (AMD EPYC).", "r²SCAN single point, 2 runs (11 atoms): 18 s (120 k-points, light settings) and 45 s (30 k-points, spin-polarised) on 4 vCPUs (Intel Xeon).", "r²SCAN single point, 2 runs (11 atoms): 13 s (320 k-points) and 14 s (120 k-points, spin-polarised, light settings) on 16 vCPUs (Intel Xeon).", "r²SCAN relaxation (11 atoms, 135 k-points, 5 steps): 13 s on 16 vCPUs (Intel Xeon).", "r²SCAN single point with band energies (11 atoms, 144 k-points, bands at 218 k-points): 13 s on 16 vCPUs (AMD EPYC).", "Together these used 19 vCPU-minutes."]}}